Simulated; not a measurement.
{"formula": "La2Pd4Ga3Sb", "space_group": "P-4m2", "property": "optical response and colour of a metal", "method": {"name": "r²SCAN", "program": "dft", "known_error": "In our tests on 21 metals, its reflectance near 633 nm missed the measured one by 4 percentage points in the median, but by 19 to 28 in copper, TiN and AuAl₂, and in an earlier test by 38 in VN."}, "notes": ["The spectrum is that of independent particles, without local fields or spin–orbit coupling. The free electrons' damping isn't calculated, but taken as 0.1 eV. The transitions between bands are smeared by 0.1 eV, and their lifetimes, which would smooth peaks and dips, are left out.", "A reflectance is a flat surface's at normal incidence, and the colour is that of its mirror reflection in daylight. They and ε are means over polarisations. The film is free-standing and has that mean ε, and the sunlight is AM1.5G. The sphere is far smaller than the wavelength, and a value for a range is a mean over photon energy.", "r²SCAN misplaces the f levels of La, so the transitions from or to them are unreliable.", "The lowest plasmon is taken as the first energy at which ε₁ rises through zero with an ε₂ under 2, or under 5 if that zero is sharp. The strongest peak of energy loss can lie far higher. Over 8 eV ε₁ often grazes zero, so the plasmon can be many eV wide, and another zero could have counted. Its energy hasn't been tested against measurement."], "values": {"unscreened_plasma_energy_of_free_electrons_eV": 3.87, "least_unscreened_plasma_energy_over_polarisations_eV": 2.2, "polarisation_of_plasmon_and_onset": "across c", "lowest_plasmon_eV": 12.27, "interband_onset_eV": null, "reflectance_percent": {"450 nm": 39, "550 nm": 58, "633 nm": 61, "650 nm": 61}, "permittivity_at_633_nm": {"ε1": -7.7, "ε2": 16}, "interband_ε2": {"0.5 eV": 75, "0.75 eV": 57, "1 eV": 36, "1.25 eV": 29, "1.5 eV": 21, "2 eV": 15, "3 eV": 7.8, "5 eV": 7.0}, "plasmonic_quality_−ε1/ε2_at_633_nm": 0.48, "colour_CIELAB": {"L*": 81, "a*": -2, "b*": 18, "C*": 18}, "sunlight_absorbed_by_an_opaque_piece_percent": 38, "daylight_through_a_10_nm_film_percent": 35, "width_of_hyperbolic_range_eV": 0.0, "absorption_of_a_small_sphere_in_water_um2_per_um3": {"400 to 700 nm": 25, "700 to 1350 nm": 5.4}, "mean_interband_ε2_from_800_to_2500_nm": 41}, "structure": {"cell": {"a": 4.517, "c": 10.028}, "sites": [["La", "2g", 0, 0.5, 0.2439], ["Pd", "1a", 0, 0, 0], ["Pd", "1b", 0.5, 0.5, 0], ["Pd", "2g", 0, 0.5, 0.6369], ["Ga", "1c", 0.5, 0.5, 0.5], ["Ga", "2g", 0, 0.5, 0.8849], ["Sb", "1d", 0, 0, 0.5]], "relaxed_in": "r²SCAN", "starting_structure": "a calculated one from the Alexandria database"}, "ground_state": {"method": "r²SCAN", "program": "dft", "energy_above_hull_meV_per_atom": 83, "magnetic_order": "none"}, "notes_on_the_results": {"notes": ["The free electrons' plasma energy is 3.87 eV (4.5 across c and 2.2 along c). The plasmon is given for light polarised across c, where the crystal conducts best. That polarisation's ε₁ first rises through zero at 3.09 eV, but with an ε₂ of 7.2 that is too damped to count as a plasmon. The lowest zero that is sharp, or has little loss, is the plasmon at 12.27 eV.", "Up to 8 eV, the mean ε₂ of the transitions between bands has a local peak of 9.1 at 3.4 eV. For light polarised across c, the ε₂ of the transitions between bands is already over 1 at 0.3 eV, the lowest energy that is looked at, so no onset is given. A clear window, in which it stays under 1 just above the plasmon, is looked for only where the plasmon lies under 5 eV.", "At 633 nm, depending on the polarisation, it reflects 63% across c and 59% along c, a contrast of 4 points.", "Between 0.5 and 5 eV, a small sphere of it in water absorbs with its most prominent peak at 2.60 eV, where its cross-section for each volume is 37 μm² per μm³ and ε is −3.6 + 6.8i for the polarisation that absorbs most. By 5 eV that cross-section has risen further, to 67. The sphere's plasmon needs ε₁ near −3.5 and a small ε₂.", "From 0.3 eV, the lowest energy that is looked at, to 0.83 eV, ε₁ is negative for one polarisation and positive for another, and that is the widest of several such stretches. But to count as hyperbolic it has to be larger in size than ε₂ in both, and no such range is 0.05 eV wide. Within that stretch it comes nearest at 0.33 eV, where ε is −144 + 157i across c and 48 + 84i along c."]}, "run_times": {"this_property": ["r²SCAN single point with independent-particle optics (10 atoms, 294 k-points, 147-point k-mesh for the optics, 181 bands, k·p interpolation between the k-points): 2.0 min on 4 vCPUs (AMD EPYC)."]}}